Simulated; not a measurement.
{"formula": "LuTiO3Cl", "space_group": "C2/m", "property": "relaxed structure and formation energy", "method": {"name": "r²SCAN", "program": "dft", "known_error": "On oxides and halides in our tests, it missed measured formation enthalpies by 0.07 eV per atom and volumes by 1% on average. Its competing phases and elements may have used any of our builds. Put on one zero, their energies agreed within 0.13 meV per atom in nine of ten, but about one magnetic run in fifty ended in another state."}, "notes": ["A learned potential took the relaxation's first steps, and DFT finished it. No distortion of lower symmetry was looked for, except any that an order of spins or orbitals brings, so the crystal may be unstable against one.", "The hull is built from a list of measured and predicted phases of these elements, in the same method. Most of those were relaxed by a learned potential and then loosely by DFT, which in a few left the potential's cell as it was.", "In our tests the cohesive energies of 22 transition metals missed by 0.4 eV per atom on average, and a compound carries its elements' errors in proportion.", "A label such as O1 counts that element's sites, in the structure's order.", "Our list of phases has no other structure of this formula, so none was compared.", "The relaxed crystal is itself among the listed phases, one from the Materials Project.", "In a wide-gap oxide of Ti, V, Nb, Ta, Mo or W, the gap in r²SCAN is typically 0 to 15% below the measured edge of absorption, by our tests."], "structure": {"cell": {"a": 9.798, "b": 3.832, "c": 9.617, "beta": 106.55}, "sites": [["Lu", "4i", 0.2262, 0, 0.2034], ["Ti", "4i", 0.3824, 0, 0.5731], ["O", "4i", 0.1692, 0, 0.4333], ["O", "4i", 0.3484, 0, 0.7542], ["O", "4i", 0.422, 0, 0.3734], ["Cl", "4i", 0.1141, 0, 0.9066]], "relaxed_in": "r²SCAN", "before_relaxation": {"source": "a calculated one from the Materials Project", "space_group": "C2/m", "cell": {"a": 9.845, "b": 3.865, "c": 9.675, "beta": 106.81}, "sites": [["Lu", "4i", 0.2237, 0, 0.2046], ["Ti", "4i", 0.3833, 0, 0.5734], ["O", "4i", 0.1679, 0, 0.432], ["O", "4i", 0.3472, 0, 0.7538], ["O", "4i", 0.4207, 0, 0.3723], ["Cl", "4i", 0.1156, 0, 0.9074]]}}, "values": {"formation_energy_eV_per_atom": -3.367, "energy_above_hull_meV_per_atom": 0, "cohesive_energy_eV_per_atom": 6.51, "band_gap_eV": 3.59, "gap_is_direct": false, "least_direct_gap_eV": 3.62, "density_g_per_cm3": 5.88, "volume_Å3_per_atom": 14.42, "magnetic_order": "none", "dimensions_of_bonding": 3, "is_polar": false, "nearest_neighbours_Å": {"Ti–O": 1.84, "Lu–O": 2.13, "Lu–Cl": 2.75}, "neighbours": {"Lu": "4 O (2 at 2.13, 1 at 2.14 and 1 at 2.43 Å) and 4 Cl (1 at 2.75, 2 at 2.86 and 1 at 3.20 Å) [distorted LuO₄Cl₄ triangular dodecahedron]", "Ti": "6 O at 1.84 to 2.14 Å [TiO₆ octahedron, uneven bonds, angles 78 to 104°]", "O1": "3 Ti (2 at 1.98 and 1 at 2.14 Å) and 1 Lu at 2.43 Å", "O2": "1 Ti at 1.86 Å and 2 Lu at 2.13 Å", "O3": "2 Ti at 1.84 and 2.07 Å and 1 Lu at 2.14 Å", "Cl": "4 Lu (1 at 2.75, 2 at 2.86 and 1 at 3.20 Å)"}, "shortest_distances_of_other_pairs_Å": {"Ti–Ti": 3.02, "Lu–Ti": 3.27, "Lu–Lu": 3.83}, "lowest_mixture_of_other_formulas": [{"formula": "TiO2", "space_group": "I4_1/amd", "share_of_atoms": 0.5, "formation_energy_eV_per_atom": -3.326, "structure_is_from": "the Materials Project"}, {"formula": "LuOCl", "space_group": "R-3m", "share_of_atoms": 0.5, "formation_energy_eV_per_atom": -3.387, "structure_is_by_analogy": true}], "energy_above_that_mixture_meV_per_atom": -10}, "notes_on_the_results": {"notes": ["Through its 4 O and 4 Cl, Lu shares edges with 5 Lu and 3 Ti, and corners with 4 Lu and 1 Ti. Through its 6 O, Ti shares edges with 3 Lu and 3 Ti, and corners with 1 Lu and 2 Ti (Ti–O–Ti 151°).", "The formation energy is relative to hcp Lu (ferromagnetic in r²SCAN, unlike the real metal; the moments lower that metal by about 25 meV per Lu atom), ω-Ti (lower in r²SCAN than its usual form), O₂ molecules and Cl₂ molecules.", "The TiO₂ in the mixture lies 14 meV per atom below its usual form, which is in space group P4_2/mnm (COD 9001681).", "No moments survive from a start with parallel spins.", "The band gap is indirect, from a point near k = (0.49, 0, −0.57) to the zone-boundary point k = (1, 0, 0). The least direct gap lies at a point near k = (0.49, 0, −0.57). Here k is in the reciprocal axes of the conventional cell."]}, "run_times": {"relaxation_and_ground_state": ["r²SCAN single point, 2 runs (12 atoms): 19 s (48 k-points, spin-polarised) and 23 s (240 k-points) on 4 vCPUs (Intel Xeon).", "r²SCAN relaxation (12 atoms, 48 k-points, 6 steps): 14 s on 4 vCPUs (Intel Xeon).", "r²SCAN single point with band energies (12 atoms, 48 k-points, bands at 113 k-points): 12 s on 16 vCPUs (Intel Xeon).", "r²SCAN single point with band energies (12 atoms, 48 k-points, bands at 22 k-points): 11 s on 4 vCPUs (Intel Xeon).", "Together these used 7.7 vCPU-minutes."]}}